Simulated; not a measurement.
{"formula": "BaWTeO5F2", "space_group": "P2_1/c", "property": "point defect", "of": {"defect": "F vacancy", "site": ["F", "4e", 0.4163, 0.0309, 0.5999]}, "method": {"name": "r²SCAN supercell at one k-point, searched from several starting structures in PBEsol, corrected for its size, and set against HSE06's band edges", "program": "VASP 6.6.1, with our DFT code for the band edges and the permittivity, and pydefect 0.10.1 for the correction", "known_error": "Seven anion vacancies' levels were 0.6 eV from measured ones on average; formation energies were 0.5 eV off for Schottky and Frenkel pairs, nearly all in halides, and a like calculation of neutral oxygen vacancies was 0.8 eV off."}, "notes": ["In such a compound of W, HSE06's gap may be too wide as well as too narrow, and the levels' depths err with it. The edges' error also passes into the formation energies of charged states, and of those with a shallow or localised carrier.", "The remaining notes are on the crystal's structure and ground state.", "In a wide-gap oxide of Ti, V, Nb, Ta, Mo or W, the gap in r²SCAN is typically 0 to 15% below the measured edge of absorption, by our tests."], "caution": "Some of these results are doubtful; see the notes after them.", "values": {"host_band_gap_eV": 4.53, "stable_charges": [1, 0], "further_charges_may_be_stable": true, "transition_levels": [{"charges": "+1/0", "above_valence_band_eV": 3.35, "below_conduction_band_eV": 1.19, "kind": "electron localised at the defect"}], "formation_energy_with_fermi_level_at_valence_band_top_eV": {"+1": -1.69, "0": 1.66}, "formation_energy_with_fermi_level_in_mid_gap_eV": 0.57, "growth_for_these_energies": {"favours_the_defect": "most", "chemical_potentials_from_elements_at_0_K_eV": {"F": -3.19}, "in_equilibrium_with": ["elemental Te", "solid TeO₂ from the Materials Project", "solid BaWO₄ from the Materials Project"]}, "opposite_growth": {"chemical_potentials_from_elements_at_0_K_eV": {"F": -2.62}, "in_equilibrium_with": ["O₂ gas at 1000 K and 1 bar", "solid WO₃ from the Materials Project", "solid BaTe₂F₁₀ from the Materials Project", "solid BaWO₂F₄ from OQMD"], "adds_to_formation_energy_eV": 0.57}, "unpaired_electrons": {"+1": 0, "0": 1}, "capture_of_a_carrier": {"charge_before": 0, "captures": "hole", "zero_phonon_line_eV": 3.35, "relaxation_energy_eV": 1.03, "mean_phonon_energy_meV": 75, "huang_rhys_factor": null, "classical_barrier_to_nonradiative_capture_eV": 1.31, "emission_peak_if_radiative_eV": 2.32, "emission_width_at_300_K_eV": 0.69}}, "structure": {"cell": {"a": 5.488, "b": 9.968, "c": 12.33, "beta": 115.14}, "sites": [["Ba", "4e", 0.0793, 0.044, 0.3378], ["W", "4e", 0.3875, 0.2349, 0.641], ["Te", "4e", 0.4287, 0.6114, 0.5714], ["O", "4e", 0.2657, 0.736, 0.7684], ["O", "4e", 0.2885, 0.0984, 0.15], ["O", "4e", 0.2925, 0.1617, 0.7588], ["O", "4e", 0.2897, 0.5147, 0.408], ["O", "4e", 0.4083, 0.2495, 0.9852], ["F", "4e", 0.0002, 0.6715, 0.9718], ["F", "4e", 0.4163, 0.0309, 0.5999]], "relaxed_in": "r²SCAN", "starting_structure": "a measured one from the Crystallography Open Database"}, "ground_state": {"method": "r²SCAN", "program": "our DFT code", "energy_above_hull_meV_per_atom": 0, "magnetic_order": "none"}, "notes_on_the_results": {"notes": ["Charges from +1 to −1 were calculated, in a supercell of 80 atoms whose images lie 11.0 Å apart. There, at one mean-value k-point, away from Γ, VASP relaxed six defect structures with PBEsol, and then, with r²SCAN, the best at each charge that the defect held. A relaxation stops, often at its first step in the second functional, once it is predicted to gain under 4 meV more in the first or 8 meV in the second, and that gain is counted. One that runs out of steps may have up to 50 meV left. The size correction (after Kumagai and Oba) uses a static permittivity of 8 to 27 by axis. Of two sites it is on the one that is lowest at a charge of +1, by 0.12 eV in PBEsol. Its other charges were started only there, and on another site its levels may differ.", "Aligned by the mean electrostatic potential, HSE06's valence-band top lies 0.53 eV below r²SCAN's, and its conduction-band bottom 0.42 eV above r²SCAN's, whose gap is 3.58 eV with the supercell's settings. These values leave out spin–orbit coupling, which narrows the ground state's gap by 0.05 eV. Unless it is said below, a deep level stays put while those edges move, so its depth changes by that edge's shift.", "At the level (+1/0) the electron is localised on a single W (one with 1 F and 4 O neighbours). Its energy is taken from the orbital that it fills, in the distorted cell with that orbital empty, since r²SCAN would spread it out, and moves with the conduction-band bottom from r²SCAN to HSE06. It isn't known whether the defect can turn negative, since no starting structure put a second electron into the first one's distortion.", "At a charge of +1, its nearest W (at first 2.12 Å away) moves about 0.05 Å outwards, and its nearest F (at first 2.50 Å away) moves about 0.65 Å inwards. At a charge of 0 the defect has the localised electron. 70% of its orbital is on one W, with 9% on one O nearby. The W's 4 bonds to O, of 1.75 to 1.95 Å, lengthen by between 0.03 and 0.09 Å, and its bond to F, of 2.02 Å, shortens by 0.02 Å.", "At a charge of 0 the defect can capture a hole from the valence-band top, which frees 3.35 eV. The atoms then move, by 4.0 amu^½ Å in mass-weighted distance, and give 1.03 eV to phonons, so the emission peaks at 2.32 eV. Of that relaxation, 0.37 eV is the correction for the cell's size, mostly for the ions' polarisation beyond it. The motion and its forces are only those within the cell. By the forces that set off that motion, the phonons' mean energy is 75 meV, and so the Huang–Rhys factor is 14. That makes the band 0.65 eV wide at half its height in the cold, and 0.69 eV at 300 K. The two states' parabolas cross 1.3 eV up, which is the classical barrier to capture without light. Any error in HSE06's gap passes into these energies. Stiff modes rule the phonons' mean energy, and far softer ones the atoms' motion, so that Huang–Rhys factor can't be trusted. The hole is taken from its band's edge, though by this method it first traps itself in this crystal, by 0.85 eV, which would lower the zero-phonon line by as much. In our tests in GaN, this method's emission peaks were 0.15 to 0.9 eV too low.", "With the Fermi level at the conduction-band bottom, O on F's site and a distant vacancy of O together cost 1.4 eV less, so there this vacancy may turn into such a pair. By this method an electron also traps itself in the perfect crystal, by 0.92 eV, so no more than the rest of its depth binds it to the defect.", "F₂ and O₂ are taken as no richer than at 1000 K and 1 bar, and all else is at 0 K. With the Fermi level less than 1.69 eV above the valence-band top its energy is below zero, so it would form until it had pushed the Fermi level back."]}, "run_times": {"this_property": ["Our DFT code, r²SCAN single point (40 atoms, 16 k-points): 24 s on 4 vCPUs (AMD EPYC).", "Our DFT code, HSE06 single point with band energies (40 atoms, 8 k-points, bands at 1 k-point): 5.1 min on 16 vCPUs (AMD EPYC).", "Our DFT code, r²SCAN single point with band energies (40 atoms, 45 k-points, bands at 4 k-points): 18 s on 16 vCPUs (AMD EPYC).", "Our DFT code, r²SCAN DFPT Γ-point phonons, permittivity and Born charges with their ground state (40 atoms, 16 k-points, further k-points of its own for the field's response): 2.2 min on 16 vCPUs (AMD EPYC).", "pydefect, finite-size charge corrections, 8 runs: 2 to 4 s each on 4 vCPUs, summing to 20 s.", "Its runs, timed or not, include those on the perfect crystal, and any on an element, but not those behind its hull of competing phases."]}}